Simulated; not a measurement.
{"formula": "Zr2Al4C5", "space_group": "R-3m", "property": "phonon spectrum", "method": {"name": "harmonic phonons by finite displacements in r²SCAN", "program": "The DFT code for the forces and phonopy 4.13 for the interpolation, with our own scripts for the force constants and sums", "known_error": "In our tests on crystals that r²SCAN makes metals without moments, the entropy at 298 K was typically 2% from the measured one and at worst 13% too low (13 crystals), the highest optical frequency at Γ, without any longitudinal shift, typically 4% and at worst 14% (14), and the zone's boundary wasn't tested."}, "notes": ["The force constants are from frozen waves at 8 distinct wavevectors, on a superlattice that is at least 13 Å across.", "The electrons are smeared by 0.15 eV, which weakens any anomaly that comes from the Fermi surface.", "The sums over the modes are given whether or not the crystal survives to each temperature, and leave out anharmonicity, thermal expansion and the electrons' part.", "The k-points can move a metal's low modes far: in our tests a denser mesh raised one by half in one metal, and made a large imaginary one real in another.", "An instability that the Fermi surface causes between the calculated wavevectors could be missed, as could a weak one to a uniform strain.", "The Debye temperature is that of a Debye spectrum with the same mean frequency, and can lie far from the usual one, which rests on the sound waves.", "The dispersion's lines are in the reciprocal axes of the conventional cell, and run from Γ up to the wave that doubles the primitive cell. A point with * is interpolated, which is least sure for the lowest branches, and can make a real mode imaginary.", "Wavevectors q are in the reciprocal axes of the conventional cell.", "The remaining notes are on the crystal's structure and ground state.", "A measured crystal that otherwise matches it is reported with a distortion to a lower symmetry, which the calculated one lacks."], "structure": {"cell": {"a": 3.343, "c": 41.014}, "sites": [["Zr", "6c", 0, 0, 0.3665], ["Al", "6c", 0, 0, 0.0891], ["Al", "6c", 0, 0, 0.1891], ["C", "3a", 0, 0, 0], ["C", "6c", 0, 0, 0.1363], ["C", "6c", 0, 0, 0.2662]], "relaxed_in": "r²SCAN", "starting_structure": "a measured one from the Crystallography Open Database"}, "values": {"has_imaginary_modes": false, "highest_frequency_cm-1": 813, "optical_frequencies_at_gamma_cm-1": [115, 115, 126, 126, 203, 209, 209, 220, 220, 228, 276, 276, 344, 368, 414, 420, 420, 503, 503, 527, 528, 528, 556, 640, 716, 716, 729, 730, 730, 812], "frequencies_at_zone_boundary_cm-1": {"q = (0, 0, 3/2)": [54, 54, 82, 82, 98, 131, 139, 139, 204, 204, 225, 225, 273, 276, 276, 332, 384, 405, 421, 421, 503, 503, 510, 528, 528, 565, 638, 716, 716, 725, 730, 730, 813], "q = (0, 1/2, 1)": [159, 165, 167, 177, 203, 240, 240, 272, 277, 280, 288, 341, 344, 362, 372, 392, 453, 464, 489, 491, 510, 518, 525, 559, 575, 632, 663, 705, 729, 730, 738, 773, 776], "q = (1/2, 0, 1/2)": [161, 166, 167, 176, 203, 239, 243, 271, 272, 279, 288, 336, 361, 362, 378, 381, 454, 454, 493, 502, 504, 519, 525, 560, 575, 634, 661, 705, 729, 730, 738, 773, 775]}, "dispersion_cm-1": {"(ζ, 0, 0)": {"ζ = 0": [0, 0, 0, 115, 115, 126, 126, 203, 209, 209, 220, 220, 228, 276, 276, 344, 368, 414, 420, 420, 503, 503, 527, 528, 528, 556, 640, 716, 716, 729, 730, 730, 812], "ζ = 3/4": [126, 129, 154, 168, 170, 201, 202, 229, 242, 260, 273, 284, 315, 328, 338, 376, 377, 430, 436, 462, 505, 512, 534, 561, 581, 606, 631, 686, 728, 734, 770, 773, 810], "ζ = 3/2": [159, 165, 167, 177, 203, 240, 240, 272, 277, 280, 288, 341, 344, 362, 372, 392, 453, 464, 489, 491, 510, 518, 525, 559, 575, 632, 663, 705, 729, 730, 738, 773, 776]}, "(ζ, ζ, 0)": {"ζ = 0": [0, 0, 0, 115, 115, 126, 126, 203, 209, 209, 220, 220, 228, 276, 276, 344, 368, 414, 420, 420, 503, 503, 527, 528, 528, 556, 640, 716, 716, 729, 730, 730, 812], "ζ = 1/3*": [174, 175, 203, 224, 224, 262, 262, 268, 296, 321, 338, 340, 358, 364, 365, 449, 480, 480, 502, 516, 517, 545, 545, 570, 571, 638, 638, 693, 694, 749, 749, 771, 786], "ζ = 1/2": [159, 165, 167, 177, 203, 240, 240, 272, 277, 280, 288, 341, 344, 362, 372, 392, 453, 464, 489, 491, 510, 518, 525, 559, 575, 632, 663, 705, 729, 730, 738, 773, 776]}, "(0, 0, ζ)": {"ζ = 0": [0, 0, 0, 115, 115, 126, 126, 203, 209, 209, 220, 220, 228, 276, 276, 344, 368, 414, 420, 420, 503, 503, 527, 528, 528, 556, 640, 716, 716, 729, 730, 730, 812], "ζ = 3/4*": [33, 33, 57, 99, 99, 135, 135, 168, 206, 206, 223, 223, 256, 276, 276, 339, 375, 410, 420, 420, 503, 503, 518, 528, 528, 561, 639, 716, 716, 727, 730, 730, 813], "ζ = 3/2": [54, 54, 82, 82, 98, 131, 139, 139, 204, 204, 225, 225, 273, 276, 276, 332, 384, 405, 421, 421, 503, 503, 510, 528, 528, 565, 638, 716, 716, 725, 730, 730, 813]}}, "density_of_states": {"bin_width_cm-1": 50, "percent_of_modes": [0, 1, 4, 10, 9, 10, 8, 7, 3, 8, 10, 6, 5, 4, 7, 7, 1]}, "mean_frequency_cm-1": 434, "mean_frequency_by_element_cm-1": {"Zr": 202, "Al": 363, "C": 583}, "debye_temperature_of_the_mean_frequency_K": 833, "widest_gap_cm-1": 17, "branch_groups": [{"branches": 27, "range_cm-1": [0, 663], "kinetic_energy_percent": {"Al": 41, "C": 37, "Zr": 22}}, {"branches": 6, "range_cm-1": [680, 813], "kinetic_energy_percent": {"C": 83, "Al": 17}}], "zero_point_energy_meV_per_atom": 80.7, "vibrational_free_energy_meV_per_atom": {"50 K": 81, "100 K": 80, "200 K": 75, "298 K": 63, "600 K": -5, "1000 K": -149}, "vibrational_entropy_J_per_K_mol_atoms": {"50 K": 0.3, "100 K": 2.2, "200 K": 8.2, "298 K": 14.3, "600 K": 28.4, "1000 K": 40.3}, "isochoric_heat_capacity_J_per_K_mol_atoms": {"50 K": 1.1, "100 K": 5.1, "200 K": 12.6, "298 K": 17.3, "600 K": 22.5, "1000 K": 24.0}, "isochoric_specific_heat_at_298_K_J_per_g_K": 0.543, "mean_on_site_force_constant_N_per_m": {"Zr": 246, "Al": 247, "C": 256}, "rms_displacement_along_one_axis_at_298_K_Å": {"Zr": 0.053, "Al": 0.062, "C": 0.061}, "rms_displacement_along_one_axis_at_0_K_Å": {"Zr": 0.032, "Al": 0.045, "C": 0.052}, "rms_displacement_by_axis_at_298_K_Å": {"Zr": {"c": 0.055, "perpendicular to c": 0.053}, "Al": {"c": 0.061, "perpendicular to c": 0.063}, "C": {"c": 0.061, "perpendicular to c": 0.061}}}, "ground_state": {"method": "r²SCAN", "program": "dft", "energy_above_hull_meV_per_atom": 29, "magnetic_order": "none"}, "notes_on_the_results": {"notes": ["The zone's boundary is listed only where a wave doubles the cell. The softest mode there has 77% of its kinetic energy on Zr, 11% on Al and 11% on C, and moves the atoms mostly perpendicular to c.", "The remaining notes are on the crystal's structure and ground state.", "The crystal's relaxation began in space group R3m with 11 atoms in the primitive cell, and ended within 0.03 Å of the higher symmetry of space group R-3m."]}, "run_times": {"this_property": ["r²SCAN single point (11 atoms, 1,024 k-points): 16 s on 4 vCPUs (AMD EPYC).", "r²SCAN single point, 82 runs: from 23 s (11 atoms, 1,024 k-points) to 3.7 min (44 atoms, 256 k-points) on 16 vCPUs, summing to 2.0 h.", "phonopy, phonon spectrum and thermal properties from given force constants (11 atoms): 3 s on 4 vCPUs (Intel Xeon).", "phonopy, phonon density of states from given force constants (11 atoms): 2 s on 4 vCPUs (Intel Xeon).", "phonopy, phonon dispersion from given force constants (11 atoms): 1 s on 4 vCPUs (Intel Xeon).", "Together these used 33 vCPU-hours."]}}